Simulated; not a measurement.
{"formula": "BaZrP", "space_group": "P4/nmm", "property": "Bader charges", "method": {"name": "r²SCAN+rVV10, with Bader's analysis of the density", "program": "our DFT code", "known_error": "In our tests on over 100 crystals, our DFT code's and VASP's mean charges of an element differed by 0.01 e in the median, and by about 0.3 e at most, in perchlorates, where our DFT code's match a calculation with all the electrons."}, "notes": ["A Bader charge is not an oxidation state: in a salt it's usually smaller, and in an alloy it also counts how the atoms share the space.", "Our own script averages the atoms' charges, and gives any maximum of the density on a bond between two like atoms of a non-metal or metalloid to those atoms.", "Electrons between the atoms, as in an electride, count as an atom's unless the density has a maximum there."], "values": {"mean_charges_e": {"Ba": 0.97, "Zr": 1.02, "P": -1.99}, "mean_basin_volumes_Å3": {"Ba": 42.7, "Zr": 17.6, "P": 34.2}}, "structure": {"origin_choice": 2, "cell": {"a": 4.213, "c": 10.645}, "sites": [["Ba", "2c", 0.25, 0.25, 0.3025], ["Zr", "2a", 0.75, 0.25, 0], ["P", "2c", 0.25, 0.25, 0.839]], "relaxed_in": "r²SCAN+rVV10", "starting_structure": "a calculated one from the Alexandria database"}, "ground_state": {"method": "r²SCAN+rVV10", "program": "our DFT code", "energy_above_hull_meV_per_atom": 101, "magnetic_order": "none"}, "run_times": {"this_property": ["Our DFT code, r²SCAN+rVV10 single point with Bader charges (6 atoms, 486 k-points): 38 s on 4 vCPUs (Intel Xeon)."]}}